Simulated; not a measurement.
{"formula": "Rb3LaF6", "space_group": "C2/m", "property": "spin–orbit splittings at the band edges", "method": {"name": "r²SCAN with spin–orbit coupling", "program": "dft", "known_error": "In our tests on 11 semiconductors with no atom heavier than tellurium, r²SCAN's split-off energies were typically 5% under the measured ones (in Carrier and Wei, arXiv:cond-mat/0403409), while its gaps are usually too narrow, and its spin splittings have had only one test against measurement (Sakano et al., arXiv:1205.3005)."}, "notes": ["The bands, and so the gap, were made self-consistent with spin–orbit coupling, with no atom moved.", "The crystal has an inversion, which with time reversal keeps every level twofold, so no band's spins are split.", "Coordinates of k are in the reciprocal axes of the conventional cell.", "The remaining notes are on the crystal's structure and ground state.", "The gap of a halide in r²SCAN is typically 25 to 35% too narrow, by our tests."], "values": {"r²SCAN_gap_without_the_coupling_eV": 6.57, "r²SCAN_gap_with_the_coupling_eV": 6.53, "valence_top_at": "Γ", "conduction_bottom_at": "Γ", "valence_spin_splitting_meV": 0, "valence_spin_splitting_coefficient_α_eV_Å": 0, "conduction_spin_splitting_meV": 0, "conduction_spin_splitting_coefficient_α_eV_Å": 0}, "structure": {"cell": {"a": 11.75, "b": 6.83, "c": 6.876, "beta": 124.61}, "sites": [["Rb", "2a", 0, 0, 0], ["Rb", "4i", 0.2479, 0, 0.7198], ["La", "2d", 0, 0.5, 0.5], ["F", "4i", 0.2792, 0, 0.1503], ["F", "8j", 0.0754, 0.2653, 0.3516]], "relaxed_in": "r²SCAN", "starting_structure": "a calculated one from the Alexandria database"}, "ground_state": {"method": "r²SCAN", "program": "dft", "energy_above_hull_meV_per_atom": 55, "magnetic_order": "none"}, "notes_on_the_results": {"notes": ["Without the coupling, the valence edge at the zone-boundary point k = (1, 0, 0) has three levels within 200 meV. With it, the second pair of levels there lies 111 meV lower than the first, and the third 300 meV lower. The closest fit to one threefold level has a split-off energy of 203 meV. That doesn't count as a value, since without the coupling another level lies only 90 meV beyond them, and may be among those pairs.", "Without the coupling, the conduction edge isn't a threefold level that lies clear of the other bands, so it gets no split-off energy.", "The remaining notes are on the crystal's structure and ground state.", "Another structure of this formula, one from Alexandria in space group P2_1/c, lies 11 meV per atom below the crystal."]}, "run_times": {"this_property": ["r²SCAN+SOC single point with band energies (10 atoms, 48 k-points, with a search for the band edges over many further k-points): 19 s on 16 vCPUs (Intel Xeon)."]}}